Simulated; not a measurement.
{"series": "C on N's site in AlN, at each charge, as a scatterer of heat", "what_changes": "the charge", "about": "These values are gathered from the members' own records, and the series may have further members that aren't given here. A pair of members is compared in the methods that have both. The methods disagree on it if two put it in opposite orders, each by more than any stated margin, and it's otherwise too close to tell if one is within that margin. Signs are counted likewise. A percentage is null where the mean size is within the margin. Agreement between methods doesn't show that they're right.", "quantities": [{"quantity": "the thermal resistivity that 1e20 defects per cm³ add at 300 K, in m K/kW", "methods_and_checks": ["Each value is from VASP's force constants in that method, our T-matrix for one defect, and phono3py's Boltzmann equation, with our own sum over the three lowest branches. HSE06 and PBEsol take part of their force constants from r²SCAN, so the three aren't independent. Scattering by free carriers is left out, and for dopants that give them the measured added resistivity is typically four times r²SCAN's. For other impurities r²SCAN's is typically off by a factor of 1.6, either way. Both missed our pass mark of 1.5. Defects nearly always lower the conductivity, so the tally of signs says little here."], "members": [{"member": "a charge of +5", "note": "It's rough in HSE06, for a reason that its own record gives. In r²SCAN the guest has moved 1.9 Å off the site of the N that it replaces, so it isn't a plain substitution, and is more like an interstitial beside a vacancy.", "r²SCAN": 7.87, "HSE06": 8.05, "PBEsol": 9.24}, {"member": "a charge of 0", "note": "It's rough in PBEsol, for a reason that its own record gives.", "r²SCAN": 5.24, "PBEsol": 6.88}, {"member": "a charge of −1", "r²SCAN": 0.41, "HSE06": 0.417, "PBEsol": 0.516}], "agreement": {"all methods": {"on_each_member's_sign": {"agree": 3, "disagree": 0}, "on_each_pair's_order": {"agree": 3, "disagree": 0}}, "PBEsol against r²SCAN": {"on_each_member's_sign": {"agree": 3, "disagree": 0}, "on_each_pair's_order": {"agree": 3, "disagree": 0}, "mean_difference": 1.04, "mean_absolute_difference_as_percent_of_the_mean_size": 23.0, "mean_absolute_difference_in_changes_between_members_as_percent_of_their_mean_size": 20.6}, "HSE06 against r²SCAN": {"on_each_member's_sign": {"agree": 2, "disagree": 0}, "on_each_pair's_order": {"agree": 1, "disagree": 0}, "mean_difference": 0.0935, "mean_absolute_difference_as_percent_of_the_mean_size": 2.3, "mean_absolute_difference_in_changes_between_members_as_percent_of_their_mean_size": 2.3}}}, {"quantity": "the fall in the conductivity, as a mean over directions, at 300 K with 1e20 defects per cm³, in per cent", "methods_and_checks": ["Each value is from VASP's force constants in that method, our T-matrix for one defect, and phono3py's Boltzmann equation, with our own sum over the three lowest branches. HSE06 and PBEsol take part of their force constants from r²SCAN, so the three aren't independent. Scattering by free carriers is left out, and for dopants that give them the measured added resistivity is typically four times r²SCAN's. For other impurities r²SCAN's is typically off by a factor of 1.6, either way. Both missed our pass mark of 1.5. Defects nearly always lower the conductivity, so the tally of signs says little here."], "members": [{"member": "a charge of +5", "note": "It's rough in HSE06, for a reason that its own record gives. In r²SCAN the guest has moved 1.9 Å off the site of the N that it replaces, so it isn't a plain substitution, and is more like an interstitial beside a vacancy.", "r²SCAN": 72.7, "HSE06": 72.9, "PBEsol": 74.0}, {"member": "a charge of 0", "note": "It's rough in PBEsol, for a reason that its own record gives.", "r²SCAN": 64.0, "PBEsol": 67.9}, {"member": "a charge of −1", "r²SCAN": 12.2, "HSE06": 12.2, "PBEsol": 13.7}], "agreement": {"margin": 1.0, "all methods": {"on_each_member's_sign": {"agree": 3, "disagree": 0}, "on_each_pair's_order": {"agree": 3, "disagree": 0}}, "PBEsol against r²SCAN": {"on_each_member's_sign": {"agree": 3, "disagree": 0}, "on_each_pair's_order": {"agree": 3, "disagree": 0}, "mean_difference": 2.23, "mean_absolute_difference_as_percent_of_the_mean_size": 4.5, "mean_absolute_difference_in_changes_between_members_as_percent_of_their_mean_size": 4.3}, "HSE06 against r²SCAN": {"on_each_member's_sign": {"agree": 2, "disagree": 0}, "on_each_pair's_order": {"agree": 1, "disagree": 0}, "mean_difference": 0.1, "mean_absolute_difference_as_percent_of_the_mean_size": 0.2, "mean_absolute_difference_in_changes_between_members_as_percent_of_their_mean_size": 0.3}}}, {"quantity": "the guest's mean stiffness against being moved alone, as a change in per cent from that of the atom that it replaces", "methods_and_checks": ["Each value is from VASP's force constants in that method, our T-matrix for one defect, and phono3py's Boltzmann equation, with our own sum over the three lowest branches. HSE06 and PBEsol take part of their force constants from r²SCAN, so the three aren't independent. Scattering by free carriers is left out, and for dopants that give them the measured added resistivity is typically four times r²SCAN's. For other impurities r²SCAN's is typically off by a factor of 1.6, either way. Both missed our pass mark of 1.5."], "members": [{"member": "a charge of +5", "note": "It's rough in HSE06, for a reason that its own record gives. In r²SCAN the guest has moved 1.9 Å off the site of the N that it replaces, so it isn't a plain substitution, and is more like an interstitial beside a vacancy.", "r²SCAN": 56.0, "HSE06": 72.0, "PBEsol": 54.0}, {"member": "a charge of 0", "note": "It's rough in PBEsol, for a reason that its own record gives.", "r²SCAN": -18.0, "PBEsol": -13.0}, {"member": "a charge of −1", "r²SCAN": 19.0, "HSE06": 19.0, "PBEsol": 19.0}], "agreement": {"margin": 2.0, "all methods": {"on_each_member's_sign": {"agree": 3, "disagree": 0}, "on_each_pair's_order": {"agree": 3, "disagree": 0}}, "PBEsol against r²SCAN": {"on_each_member's_sign": {"agree": 3, "disagree": 0}, "on_each_pair's_order": {"agree": 3, "disagree": 0}, "mean_difference": 1.0, "mean_absolute_difference_as_percent_of_the_mean_size": 7.5, "mean_absolute_difference_in_changes_between_members_as_percent_of_their_mean_size": 9.5}, "HSE06 against r²SCAN": {"on_each_member's_sign": {"agree": 2, "disagree": 0}, "on_each_pair's_order": {"agree": 1, "disagree": 0}, "mean_difference": 8.0, "mean_absolute_difference_as_percent_of_the_mean_size": 21.3, "mean_absolute_difference_in_changes_between_members_as_percent_of_their_mean_size": 43.2}}}]}